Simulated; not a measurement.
{"formula": "Na2UO2(BO3)", "space_group": "Cmcm", "property": "lattice thermal conductivity", "of": {"temperature_K": 300}, "method": {"name": "the phonons' Boltzmann equation with three-phonon, four-phonon and isotope scattering but none by spins, and wave-like tunnelling between branches, on forces from r²SCAN+U", "program": "The DFT code, phono3py 4.13 and FourPhonon 1.3, with our own scripts for the force constants", "known_error": "In our tests near 300 K, some in PBEsol, crystals that were too anharmonic for this method or had imaginary modes came out at 0.3 to 4 times the measured value."}, "notes": ["The crystal is taken as perfectly ordered, and any mixing of its elements on one kind of site, as in a solid solution, would usually lower the conductivity, and greatly if their masses differ widely.", "The forces are those of the antiferromagnetic state that was calculated, at 0 K. Heat that the spins carry is left out, and so is their scattering of phonons. That scattering would lower the lattice's part, above all where the spins are disordered. In our test at 300 K, MnF₂, MnO and MnTe, and NiO and Fe₂O₃ with a U, came out at 0.7 to 1.4 times their measured conductivities, but Cr₂O₃ at 3.4 times.", "An element's sites are numbered in the order in which the structure lists them.", "Wavevectors q are in the reciprocal axes of the conventional cell.", "The vibrations are calculated without spin–orbit coupling, which can shift them with such heavy atoms.", "The remaining notes are on the crystal's structure and ground state.", "The ground state's moments on uranium are the spins alone, without the orbital moments that spin–orbit coupling brings. The real moments on uranium, and their order, may be quite different, or they may vanish.", "In our tests on UO₂, CeO₂ and CeF₃, the gap in r²SCAN+U was about 1 to 3 eV too narrow (against the measured gaps in Chen and Kaltsoyannis, J. Phys. Chem. C 126, 11426, 2022; Lukens et al., Chemical Science, 2023; and Itoh et al., Journal of Luminescence, 2009).", "With spin–orbit coupling a gap in r²SCAN+U is usually too narrow, so it needn't be nearer the real one than the gap without.", "r²SCAN+U can choose the wrong magnetic order, or give one to a crystal that really has none."], "caution": "Some of these results are doubtful; see the notes after them.", "structure": {"cell": {"a": 9.941, "b": 6.626, "c": 6.972}, "sites": [["Na", "8e", 0.1873, 0, 0], ["U", "4c", 0, 0.356, 0.25], ["B", "4c", 0, 0.802, 0.25], ["O", "4c", 0, 0.0074, 0.25], ["O", "8f", 0, 0.3075, 0.5826], ["O", "8g", 0.1924, 0.3424, 0.25]], "relaxed_in": "r²SCAN+U (U = 1 eV on uranium)", "starting_structure": "a calculated one from the Open Quantum Materials Database"}, "values": {"conductivity_W_per_m_K": null}, "ground_state": {"method": "r²SCAN+U", "program": "dft", "energy_above_hull_meV_per_atom": 0, "magnetic_order": "antiferromagnetic"}, "notes_on_the_results": {"notes": ["The conductivity isn't settled, since the calculation gives its phonons a mean width of 12.5% of their frequencies, which is too wide for the method, whose limit is 8%. That width may be the method's error, since the crystal has stiff bonds, with phonons up to 1425 cm⁻¹, and where such bonds swing, as in a molecular ion, this method can overstate four-phonon scattering. Without four-phonon scattering, whose calculated rates are unsure once they are so high, the mean width would be 6.0%. The fitted force constants give no imaginary phonon.", "The solution itself came to 1.24 W/(m K), as a mean over directions. That and the figures below may be far off, and count as no values. In our tests, crystals that were too anharmonic mostly came out at 0.4 to 0.9 times their measured conductivities, but CuI at 4 times. The force constants were fitted to the forces in 78 randomly displaced supercells, with Born charges found by perturbation theory with PBEsol+U, on the crystal as relaxed in that, with a U of 4 eV on uranium.", "By direction, the solution came to 1.12 W/(m K) along a, 1.31 along b and 1.27 along c.", "The heat capacity is 2.43 MJ/(m³ K). In displacements as large as classical thermal motion's, the cubic forces are 15% of the harmonic ones. The strongest bonds set that figure, which says little of a loosely held atom. Over all the modes, most of which carry little heat, the phonons' widths are on average 12.5% of their frequencies, and would be 6.0% without four-phonon scattering. Four-phonon collisions make 34% of the scattering of those that carry the heat.", "Half of the heat is carried by phonons below 71 cm⁻¹, and nine tenths below 684, in a spectrum that reaches 1425 and whose widest gap runs from 1004 to 1217. Half is carried by free paths of over 3.0 nm, in modes that hold 1.7% of the heat capacity. Half is carried by phonons that are faster than 2.2 km/s, and half by those that live longer than 1.1 ps. These medians follow whichever modes still carry the heat, so more scattering can raise them.", "By frequency, in steps of 100 cm⁻¹ from zero, the shares of the heat are 58, 10, 5, 11, 0, 2, 7 and 7%, with 1% above 800. By branch, counted from the lowest at each wavevector, the first 6 carry 23, 18, 6, 2, 5 and 2%, and the other 48 together 44%.", "These are the 8 modes with the largest shares of the heat on this mesh of 350 wavevectors, each with its number of equivalent wavevectors, its frequency, speed and lifetime, and their joint share: branch 1 at q = (1/5, 0, 0), ×2, 15 cm⁻¹, 2.2 km/s, 45 ps, 3.8%; branch 1 at q = (0, 1/7, 0), ×2, 16 cm⁻¹, 2.2 km/s, 33 ps, 3.2%; branch 2 at q = (0, 1/7, 1/5), ×4, 45 cm⁻¹, 3.6 km/s, 4.8 ps, 2.6%; branch 2 at q = (1/5, 1/7, 1/5), ×8, 47 cm⁻¹, 3.4 km/s, 2.5 ps, 2.0%; branch 2 at q = (1/5, 0, 1/5), ×4, 32 cm⁻¹, 2.6 km/s, 6.6 ps, 1.9%; branch 1 at q = (1/5, 1/7, 0), ×4, 27 cm⁻¹, 2.6 km/s, 7.8 ps, 1.9%; branch 2 at q = (0, 1/7, 0), ×2, 21 cm⁻¹, 2.8 km/s, 11 ps, 1.8%; branch 1 at q = (1/5, 1/7, 1/5), ×8, 34 cm⁻¹, 2.2 km/s, 4.8 ps, 1.8%. The modes nearest Γ also stand for the longer waves that the mesh misses, so their shares, and those of the lowest frequencies, depend on the mesh. The four-phonon rates are sampled at random, so the lifetime and share of a mode that is scattered mostly that way can be far off.", "It would be 64% higher without four-phonon scattering, 3% higher with one isotope of each element, and the same by relaxation times, which treat every collision as resisting the flow. Tunnelling between modes gives 32% of it, or 0.40 W/(m K), which is left out of the shares of the heat above. Our own correction for the longest sound waves, which phono3py's mesh samples poorly, gives 8% of the conductivity. In grains of 100 nm, whose walls scatter every phonon, it is 1.15 W/(m K), or 93% as much. That includes 0.40 W/(m K) of tunnelling, which was calculated again with the walls' scattering added to the modes' widths. Of the heat in those grains, tunnelling aside, half is carried below 82 cm⁻¹ and nine tenths below 690, and the lowest three branches carry 41%. With tunnelling, the conductivity within such a grain is 1.03 W/(m K) along a, 1.21 along b and 1.23 along c. Tunnelling isn't calculated again for the mean values without four-phonon scattering and with one isotope of each element, but is held at 0.40 W/(m K).", "By the fitted force constants, the lowest optical mode at Γ is 46 cm⁻¹, moving the atoms mostly along b, with 96% of its kinetic energy on Na; and the lowest mode of the waves that double the cell, at q = (1, 0, 1/2), is 32 cm⁻¹, with 42% of its kinetic energy on O (26% on O2 and 16% on O3), 41% on Na and 14% on U. Under 40 cm⁻¹ the fit can be off by tens of cm⁻¹, and can hide a weak instability. A mode can be low because its atoms are heavy, so these shares needn't show which atom is held most loosely.", "At 300 K its phonons are strongly damped. Heat then also shifts their frequencies, which is left out, and can change the value by a third or more. The widths and the four-phonon share may be too high, and the conductivity too low, since the crystal has stiff bonds, with phonons up to 1425 cm⁻¹, and where such bonds swing, as in a molecular ion, this method can overstate four-phonon scattering.", "A separate calculation of its harmonic spectrum, by frozen waves, found no imaginary mode at its own wavevectors."]}, "run_times": {"this_property": ["Drawing of randomly displaced supercells: 2 s on 4 vCPUs (AMD EPYC).", "r²SCAN+U single point, 82 runs (spin-polarised): from 44 s (54 atoms, 4 k-points) to 4.7 min (90 atoms, 2×2×2 k-mesh) on 16 vCPUs, summing to 3.0 h.", "PBEsol+U single point, 5 runs (18 atoms, spin-polarised): from 16 s (36 k-points, light settings) to 69 s (180 k-points) on 4 vCPUs (AMD EPYC), summing to 2.4 min.", "PBEsol+U search for the lowest filling of the orbitals, 2 runs (18 atoms, 3×3×3 k-mesh, spin-polarised, light settings): 11 to 37 s each on 4 vCPUs (AMD EPYC).", "PBEsol+U relaxation (18 atoms, 48 k-points, spin-polarised, 7 steps): 44 s on 16 vCPUs (AMD EPYC).", "PBEsol+U single point with band energies, 2 runs (18 atoms, 180 k-points, spin-polarised): 27 s (bands at 29 k-points) and 32 s (bands at 68 k-points) on 16 vCPUs (AMD EPYC).", "PBEsol+U DFPT permittivity and Born charges with their ground state (18 atoms, 48 k-points, spin-polarised): 2.3 min on 16 vCPUs (AMD EPYC).", "phono3py and FourPhonon, phonon Boltzmann transport with three-phonon scattering and randomly sampled four-phonon processes, after a fit of force constants to given forces (18 atoms, 350 three-phonon q-points): 3.1 min on 16 vCPUs (AMD EPYC).", "Together these used 51 vCPU-hours."]}}